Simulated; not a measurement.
{"formula": "SeO2", "space_group": "Pmc2_1", "property": "lattice thermal conductivity", "of": {"temperature_K": 300}, "method": {"name": "the phonons' Boltzmann equation with three-phonon, four-phonon and isotope scattering, and wave-like tunnelling between branches, on forces from r²SCAN+rVV10", "program": "The DFT code, and phono3py 4.13, with our own scripts for the force constants, the four-phonon rates and the isotopes' scattering", "known_error": "In our test of r²SCAN+rVV10 near 300 K on 14 crystals of layers or chains, and none of molecules, it was typically a factor of 1.4 from the measured value, and mostly too high. Our first tests had four-phonon rates from the quartic constants alone. With this record's method, on r²SCAN's or r²SCAN+rVV10's forces from the DFT code, 68 crystals' conductivities near 300 K lay a median of 12% above their measured values, and missed them by a factor of 1.3 on average. Most of those have no molecular ion."}, "notes": ["The conductivity is a mean over directions, for the perfect lattice as it is at 0 K, whether or not that survives to this temperature.", "The force constants were fitted to the forces in 118 randomly displaced supercells, with Born charges found by perturbation theory with r²SCAN.", "Across weak bonds the value is the least sure: in three layered crystals, other random supercells moved it by 11 to 24%, and the ratio of the best direction to the worst by up to 37%.", "The strongest bonds set the cubic forces' share, which says little of a loosely held atom.", "The carriers' medians are weighted by the heat that each mode carries, and that of the free path needn't be the product of the other two. These medians follow whichever modes still carry the heat, so more scattering can raise them.", "The carriers' speed along a direction is only its part that way, and the figures that name no direction are of the mean.", "Branches are counted from the lowest at each wavevector.", "The phonons' mesh has 693 wavevectors, and a listed mode's share of the heat is that of all its equivalent wavevectors together. The modes nearest Γ also stand for the longer waves that the mesh misses, so their shares, and those of the lowest frequencies, depend on the mesh. The four-phonon rates are sampled at random, so the lifetime and share of a mode that is scattered mostly that way can be far off.", "Tunnelling between branches is in the conductivity, and is left out of the shares of the heat and of the medians. Tunnelling isn't calculated again for any figure in grains, with one isotope or without four-phonon scattering.", "The grains' walls are taken to scatter every phonon.", "Wavevectors q are in the reciprocal axes of the conventional cell.", "The remaining notes are on the crystal's structure and ground state.", "The gap in r²SCAN+rVV10 is typically 20 to 30% too narrow, by our tests."], "structure": {"cell": {"a": 5.082, "b": 4.487, "c": 7.329}, "sites": [["Se", "2a", 0, 0.1265, 0], ["Se", "2b", 0.5, 0.2542, 0.3788], ["O", "2a", 0, 0.2679, 0.205], ["O", "2b", 0.5, 0.3906, 0.9222], ["O", "4c", 0.2506, 0.1493, 0.5427]], "relaxed_in": "r²SCAN+rVV10", "starting_structure": "a calculated one from the Materials Project"}, "values": {"conductivity_W_per_m_K": 1.8, "conductivity_by_axis_W_per_m_K": {"a": 3.2, "b": 1.2, "c": 1.0}, "isotopically_pure_conductivity_W_per_m_K": 1.8, "conductivity_in_100_nm_grains_W_per_m_K": 1.6, "lattice_thermal_diffusivity_mm2_per_s": 0.8, "isochoric_heat_capacity_MJ_per_m3_K": 2.25, "heat_carriers": {"median_free_path_nm": null, "median_speed_km_per_s": 2.1, "median_lifetime_ps": null, "percent_of_heat_capacity_that_carries_half_the_heat": null}, "heat_carriers_along_the_best_direction": {"median_speed_km_per_s": 2.2, "median_lifetime_ps": null, "percent_of_heat_capacity_that_carries_half_the_heat": null}, "heat_carriers_along_the_worst_direction": {"median_speed_km_per_s": 1.3, "median_lifetime_ps": null, "percent_of_heat_capacity_that_carries_half_the_heat": null}, "frequency_below_which_heat_is_carried_cm-1": {"50%": 84, "90%": 564}, "percent_of_heat_by_frequency_cm-1": {"0 to 100": 53, "100 to 200": 15, "200 to 300": 10, "300 to 400": 4, "400 to 500": 0, "500 to 600": 9, "600 to 700": 6, "over 700": 2}, "percent_of_heat_by_branch": {"1": 13, "2": 14, "3": 14, "4": 5, "5": 5, "6": 2, "7 to 36": 46}, "modes_that_carry_the_most_heat": [{"branch": 3, "at": "q = (0, 1/11, 0)", "equivalent_wavevectors": 2, "frequency_cm-1": 24, "speed_km_per_s": 3.5, "lifetime_ps": null, "percent_of_heat": null}, {"branch": 3, "at": "q = (0, 0, 1/7)", "equivalent_wavevectors": 2, "frequency_cm-1": 20, "speed_km_per_s": 3.1, "lifetime_ps": null, "percent_of_heat": null}, {"branch": 3, "at": "q = (0, 1/11, 1/7)", "equivalent_wavevectors": 4, "frequency_cm-1": 31, "speed_km_per_s": 3.1, "lifetime_ps": null, "percent_of_heat": null}, {"branch": 2, "at": "q = (1/9, 1/11, 1/7)", "equivalent_wavevectors": 8, "frequency_cm-1": 30, "speed_km_per_s": 2.4, "lifetime_ps": null, "percent_of_heat": null}, {"branch": 3, "at": "q = (1/9, 0, 0)", "equivalent_wavevectors": 2, "frequency_cm-1": 40, "speed_km_per_s": 4.9, "lifetime_ps": null, "percent_of_heat": null}, {"branch": 2, "at": "q = (1/9, 1/11, 0)", "equivalent_wavevectors": 4, "frequency_cm-1": 26, "speed_km_per_s": 2.8, "lifetime_ps": null, "percent_of_heat": null}, {"branch": 3, "at": "q = (1/9, 0, 1/7)", "equivalent_wavevectors": 4, "frequency_cm-1": 43, "speed_km_per_s": 4.5, "lifetime_ps": null, "percent_of_heat": null}, {"branch": 1, "at": "q = (0, 0, 1/7)", "equivalent_wavevectors": 2, "frequency_cm-1": 11, "speed_km_per_s": 1.7, "lifetime_ps": null, "percent_of_heat": null}], "heat_capacity_weighted_anharmonic_linewidth_percent_of_frequency": 3.8, "cubic_forces_at_classical_thermal_displacements_percent_of_harmonic": 15, "four_phonon_percent_of_heat_carrying_phonons_scattering": 25, "tunnelling_percent_of_conductivity": 14}, "ground_state": {"method": "r²SCAN+rVV10", "program": "dft", "energy_above_hull_meV_per_atom": 0, "magnetic_order": "none"}, "notes_on_the_results": {"notes": ["The isotopes' scattering is by Tamura's formula, with each atom's density of modes from our own sum over 27,777 wavevectors, in place of phono3py's widths.", "The four-phonon rates are our own sum of the golden rule. Beside the quartic constants, their amplitude has the cubic ones in second order, which cancel much of the quartic term where stiff bonds swing.", "Resonances, which the three-phonon rates already count, are subtracted from the four-phonon ones, and a rate that then falls below zero is set to zero.", "In a piezoelectric crystal single modes' lifetimes are sensitive to the dynamical quadrupoles, which are left out. So the listed modes have no lifetimes or shares of the heat, and only the speed is given for the carriers.", "The conductivity would be 40% higher without four-phonon scattering, and 1% lower in the relaxation-time approximation.", "Our own correction for the longest sound waves, which phono3py's mesh samples poorly, gives 7% of the conductivity.", "A separate calculation of its harmonic spectrum, by frozen waves, found no imaginary mode at its own wavevectors."]}, "run_times": {"this_property": ["Drawing of randomly displaced supercells: 2 s on 4 vCPUs (AMD EPYC).", "r²SCAN+rVV10 single point, 30 runs: from 10 s (36 atoms, 2×2×2 k-mesh) to 17 s (36 atoms, 9 k-points) on 4 vCPUs (AMD EPYC), summing to 6.5 min.", "r²SCAN+rVV10 single point, 92 runs: from 5 s (48 atoms, 6 k-points) to 14 s (60 atoms, 2×2×2 k-mesh) on 16 vCPUs (AMD EPYC), summing to 14 min.", "r²SCAN DFPT permittivity and Born charges with their ground state (12 atoms, 72 k-points, further k-points of its own for the field's response): 31 s on 4 vCPUs (Intel Xeon 6975P-C).", "phono3py and our own script, phonon Boltzmann transport with three-phonon scattering and randomly sampled four-phonon processes, after a fit of force constants to given forces (12 atoms, 693 three-phonon q-points): 9.9 min on 16 vCPUs (AMD EPYC).", "Together these used 7.0 vCPU-hours."]}}